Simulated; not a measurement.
{"formula": "Sc6CoZn5", "space_group": "Cmmm", "property": "magnetic moments under pressure", "method": {"name": "r²SCAN, from cells of slightly less and more volume with the shape and atoms relaxed, at 0 K", "program": "dft", "known_error": "In our tests of r²SCAN on three strongly magnetic metals, the net moment's fall with pressure was within 12% of the measured one in two of them, but three times too small in YFe₂, and in 29 crystals whose d ln m/d ln V was 1 or more, another meta-GGA found no magnetic order in half, and typically differed by a factor of two in the rest."}, "notes": ["The remaining notes are on the crystal's structure and ground state.", "r²SCAN puts the magnetic metals Cr, Fe and Co too low in energy beside many of their compounds, so one that has been made can seem unstable, most of all where that element is among its competing phases.", "r²SCAN can give a metal moments that are too large, or that the real one lacks, and can choose the wrong order."], "values": {"log_moment_slope_with_log_volume": 1.1, "hydrostatic_bulk_modulus_GPa": 83.5}, "structure": {"cell": {"a": 4.656, "b": 13.963, "c": 6.652}, "sites": [["Sc", "4k", 0, 0, 0.2401], ["Sc", "8n", 0, 0.3376, 0.244], ["Co", "2b", 0.5, 0, 0], ["Zn", "2c", 0.5, 0, 0.5], ["Zn", "4i", 0, 0.1679, 0], ["Zn", "4j", 0, 0.168, 0.5]], "relaxed_in": "r²SCAN", "starting_structure": "a calculated one from the Alexandria database"}, "ground_state": {"method": "r²SCAN", "program": "dft", "energy_above_hull_meV_per_atom": 7, "magnetic_order": "antiferromagnetic"}, "notes_on_the_results": {"notes": ["With 2% less and more volume (steps of 0.02 in ln V), and the shape and atoms relaxed, in the same magnetic order, the pressure changes by +1.74 and −1.60 GPa, which is a bulk modulus of 83.5 GPa. Each 1% of volume changes a by 0.33%, b by 0.34% and c by 0.33%.", "The integral of the spin density's size, which is 0.24 μB per atom, changes by −2.33% when squeezed and by +2.06% when stretched, so d ln m/d ln V is 1.10."]}, "run_times": {"this_property": ["r²SCAN relaxation in a fixed cell, 6 runs (24 atoms, 216 k-points, spin-polarised): from 28 s (1 step) to 1.9 min (3 steps) on 16 vCPUs, summing to 6.5 min."]}}